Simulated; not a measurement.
{"formula": "Li2In2Te3Se", "space_group": "C2", "property": "Bader charges", "method": {"name": "r²SCAN+rVV10, with Bader's analysis of the density", "program": "our DFT code", "known_error": "In our tests on over 100 crystals, our DFT code's and VASP's mean charges of an element differed by 0.01 e in the median, and by about 0.3 e at most, in perchlorates, where our DFT code's match a calculation with all the electrons."}, "notes": ["A Bader charge is not an oxidation state: in a salt it's usually smaller, and in an alloy it also counts how the atoms share the space.", "Our own script averages the atoms' charges, and gives any maximum of the density on a bond between two like atoms of a non-metal or metalloid to those atoms.", "The values leave out spin–orbit coupling.", "The remaining notes are on the crystal's structure and ground state.", "The gap in r²SCAN+rVV10 is typically 20 to 30% too narrow, by our tests.", "With spin–orbit coupling a gap in r²SCAN+rVV10 is usually too narrow, so it needn't be nearer the real one than the gap without."], "structure": {"cell": {"a": 13.754, "b": 6.384, "c": 6.272, "beta": 116.35}, "sites": [["Li", "4c", 0.1142, 0, 0.8449], ["In", "4c", 0.1236, 0.5269, 0.3813], ["Te", "2a", 0, 0.2643, 0], ["Te", "4c", 0.2495, 0.2708, 0.7659], ["Se", "2b", 0, 0.764, 0.5]], "relaxed_in": "r²SCAN+rVV10", "starting_structure": "a calculated one from the Open Quantum Materials Database"}, "values": {"mean_charges_e": {"Li": 0.88, "In": 0.93, "Te": -0.85, "Se": -1.06}, "mean_basin_volumes_Å3": {"Li": 4.0, "In": 23.6, "Te": 49.9, "Se": 41.9}}, "ground_state": {"method": "r²SCAN+rVV10", "program": "our DFT code", "energy_above_hull_meV_per_atom": 5, "magnetic_order": "none"}, "run_times": {"this_property": ["Our DFT code, r²SCAN+rVV10 single point with Bader charges (8 atoms, 147 k-points): 25 s on 4 vCPUs (AMD EPYC)."]}}